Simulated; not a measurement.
{"formula": "AlOCl", "space_group": "Pca2_1", "property": "Bader charges", "method": {"name": "r²SCAN+rVV10, with Bader's analysis of the density", "program": "our DFT code", "known_error": "In our tests on over 100 crystals, our DFT code's and VASP's mean charges of an element differed by 0.01 e in the median, and by about 0.3 e at most, in perchlorates, where our DFT code's match a calculation with all the electrons."}, "notes": ["A Bader charge is not an oxidation state: in a salt it's usually smaller, and in an alloy it also counts how the atoms share the space.", "Our own script averages the atoms' charges, and gives any maximum of the density on a bond between two like atoms of a non-metal or metalloid to those atoms.", "The remaining notes are on the crystal's structure and ground state.", "The gap in r²SCAN+rVV10 is typically 20 to 30% too narrow, by our tests."], "values": {"mean_charges_e": {"Al": 2.54, "O": -1.73, "Cl": -0.81}, "mean_basin_volumes_Å3": {"Al": 3.8, "O": 16.6, "Cl": 34.6}}, "structure": {"cell": {"a": 5.491, "b": 8.154, "c": 4.918}, "sites": [["Al", "4a", 0.0884, 0.0986, 0], ["O", "4a", 0.1266, 0.0405, 0.3472], ["Cl", "4a", 0.006, 0.6637, 0.3947]], "relaxed_in": "r²SCAN+rVV10", "starting_structure": "a calculated one from the Materials Cloud three-dimensional crystals database, as copied in the data set Massive Atomic Diversity"}, "ground_state": {"method": "r²SCAN+rVV10", "program": "our DFT code", "energy_above_hull_meV_per_atom": 40, "magnetic_order": "none"}, "notes_on_the_results": {"notes": ["The remaining notes are on the crystal's structure and ground state.", "Another structure of this formula, one from the Materials Project in space group Pmmn, lies 35 meV per atom below the crystal."]}, "run_times": {"this_property": ["Our DFT code, r²SCAN+rVV10 single point with Bader charges (12 atoms, 180 k-points): 34 s on 4 vCPUs (AMD EPYC)."]}}